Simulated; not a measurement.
{"formula": "Ba3CaIr2O9", "space_group": "P-3m1", "property": "plasma frequency and Fermi velocity", "method": {"name": "r²SCAN", "program": "The DFT code and BoltzTraP2 26.3.1", "known_error": "In our tests on 28 metals, its plasma frequencies missed the measured ones by 13% in the median and were mostly too high, most of all in the magnets Fe and FeSn, at 1.7 and 2.6 times the measured."}, "notes": ["BoltzTraP2 interpolated the bands from 168 irreducible k-points. The sums over the Fermi surface are at 300 K, without spin–orbit coupling. The plasma frequency is Drude's, unscreened. All electrons are taken to have one mean free path λ, which isn't calculated. Correlations that make electrons heavier are left out.", "These are the figures of the magnetic order that is given, and can change much with that order.", "The remaining notes are on the crystal's structure and ground state.", "Without a U, r²SCAN can turn an insulating oxide or halide with moments into a metal.", "The magnetic orders were compared without spin–orbit coupling, which is strong on Ir, and can change which is lowest.", "r²SCAN can give a metal moments that are too large, or that the real one lacks, and can choose the wrong order."], "caution": "Some of these results are doubtful; see the notes after them.", "structure": {"cell": {"a": 5.826, "c": 7.165}, "sites": [["Ba", "1a", 0, 0, 0], ["Ba", "2d", "1/3", "2/3", 0.3349], ["Ca", "1b", 0, 0, 0.5], ["Ir", "2d", "1/3", "2/3", 0.8416], ["O", "3e", 0.5, 0, 0], ["O", "6i", 0.1787, 0.8213, 0.6861]], "relaxed_in": "r²SCAN", "starting_structure": "a calculated one from the Materials Project"}, "values": {"plasma_frequency_eV": 1.86, "rms_fermi_velocity_1e5_m_per_s": 3.38, "resistivity_times_mean_free_path_1e-16_ohm_m2": 49.0, "lowest_plasma_frequency_eV": 0.07, "highest_plasma_frequency_eV": 2.28, "resistivity_times_mean_free_path_along_best_axis_1e-16_ohm_m2": 32.7, "resistivity_times_mean_free_path_along_worst_axis_1e-16_ohm_m2": null}, "ground_state": {"method": "r²SCAN", "program": "dft", "energy_above_hull_meV_per_atom": 2, "magnetic_order": "antiferromagnetic", "kind_of_order_is_decided_in_this_method": false}, "notes_on_the_results": {"notes": ["The plasma frequency is 2.28 eV in the ab plane and 0.07 along c, with a root mean square of 1.86. On their own k-mesh, these sums have 0.16 states per eV and atom at the Fermi level.", "The resistivity times λ is 32.7 × 10⁻¹⁶ Ω m² in the ab plane and 23000 along c, with a harmonic mean of 49.0. A product of over 999 isn't given as a value, since it is only rough, and the k-mesh's noise can make it far too low.", "A plasma frequency under 0.2 eV may be mostly the k-mesh's noise.", "The remaining notes are on the crystal's structure and ground state.", "The magnetic order is undecided, since the lowest states are too close to rank with confidence.", "The Ir ions lie on a symmetry axis and, by a rough count from the net moment, may have their d level partly filled, and no run started from a Jahn–Teller distortion that alternates from ion to ion. So r²SCAN could have missed a gap that needs such a distortion, or an order of the orbitals or charges.", "Spin–orbit coupling takes the ground state's density of states at the Fermi level from 0.16 to 0.21 per eV per atom.", "By the formula's charges, its Ir has four 5d electrons, and in an octahedron spin–orbit coupling usually leaves such an ion with no moment (J = 0). So the real crystal may well have no moments on Ir, and no order of them. In our tests K₂OsBr₆ and Ba₂YIrO₆ kept their moments even with the coupling, though both are really non-magnetic (Warzanowski et al., doi:10.1103/PhysRevB.108.125120, 2023; and Hammerath et al., arXiv:1707.06027, 2017)."]}, "run_times": {"this_property": ["r²SCAN single point with band energies, 5 runs (30 atoms, 288 k-points, spin-polarised): from 32 s (bands at 31 k-points) to 1.8 min (bands at 320 k-points) on 16 vCPUs (AMD EPYC), summing to 6.1 min.", "BoltzTraP2, band interpolation and Boltzmann transport, 3 runs (30 atoms, 16 bands): from 2 s (31 irreducible k-points) to 3 s (168 irreducible k-points) on 4 vCPUs (AMD EPYC), summing to 7 s.", "Together these used 98 vCPU-minutes."]}}